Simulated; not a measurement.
{"formula": "BaBiO3", "space_group": "C2/m", "property": "electronic permittivity and Born charges", "method": {"name": "HSE06 perturbation theory, with the ions held, on the structure from r²SCAN", "program": "dft", "known_error": "In our tests of HSE06 on 19 crystals without moments, the electronic permittivity was typically 2% from the measured one, and at worst 35% too low."}, "notes": ["The indices and the reflectance, at normal incidence, hold well below the gap and above the vibrations, and the polarisability is by Clausius and Mossotti's relation. A single permittivity is a mean over directions, and the single index and the reflectance follow from the mean electronic permittivity. The principal indices are listed lowest first, and the birefringence is their spread.", "Tensors have x along a and y in the plane of a and b, and a Born tensor is that of the atom at its site's listed position, with a row for each direction of the field. An element's sites are numbered in the structure's order.", "The structure's stability wasn't tested in HSE06.", "The values leave out spin–orbit coupling."], "caution": "Some of these results are doubtful; see the notes after them.", "structure": {"cell": {"a": 10.641, "b": 6.15, "c": 6.207, "beta": 125.33}, "sites": [["Ba", "4i", 0.2489, 0, 0.7425], ["Bi", "2a", 0, 0, 0], ["Bi", "2d", 0, 0.5, 0.5], ["O", "4i", 0.2606, 0, 0.1886], ["O", "8j", 0.0396, 0.2577, 0.3011]], "relaxed_in": "r²SCAN", "starting_structure": "a calculated one from the Open Quantum Materials Database"}, "values": {"electronic_permittivity": 6.98, "refractive_index": 2.64, "principal_refractive_indices": [2.608, 2.623, 2.692], "birefringence": 0.084, "reflectance_below_the_gap": 0.203, "electronic_polarisability_Å3_per_formula_unit": 13.2, "electronic_permittivity_tensor": [[6.84, 0, -0.12], [0, 6.88, 0], [-0.12, 0, 7.21]], "born_charges_e": [{"site": "Ba", "mean": 2.73, "tensor": [[2.68, 0, -0.06], [0, 2.69, 0], [-0.16, 0, 2.81]]}, {"site": "Bi1", "mean": 5.12, "tensor": [[5.07, 0, -0.4], [0, 4.95, 0], [0.36, 0, 5.35]]}, {"site": "Bi2", "mean": 6.03, "tensor": [[6.06, 0, 0.81], [0, 6.11, 0], [-0.85, 0, 5.92]]}, {"site": "O1", "mean": -2.78, "tensor": [[-3.34, 0, -1.28], [0, -1.79, 0], [-1.28, 0, -3.21]]}, {"site": "O2", "mean": -2.76, "tensor": [[-2.46, 0.91, 0.57], [0.85, -3.22, -1.01], [0.84, -0.95, -2.61]]}]}, "measured": ["Measured: electronic permittivity 5 (fit of reflectivity spectra).", "Measured: electronic permittivity 7 (fit of reflectivity spectra)."], "ground_state": {"method": "r²SCAN", "program": "dft", "energy_above_hull_meV_per_atom": 0, "magnetic_order": "none"}, "notes_on_the_results": {"notes": ["Where the gap without exact exchange is narrow or closed, as it is here, HSE06's electronic permittivity can be far off. In our test on PbS, as HSE06 relaxed it, it was 24% too low.", "The remaining notes are on the crystal's structure and ground state.", "The crystal's relaxation began in space group P-1 with 10 atoms in the primitive cell, and ended within 0.03 Å of the higher symmetry of space group C2/m.", "In r²SCAN, a gap as narrow as this crystal's is often half the real one, or less."]}, "run_times": {"this_property": ["HSE06 single point (10 atoms, 48 k-points): 15 s on 16 vCPUs (Intel Xeon).", "HSE06 DFPT permittivity and Born charges with their ground state (10 atoms, 48 k-points, 192-point k-mesh for the field's response in a reduced basis, 1,200-point k-mesh for the sum of the electric susceptibility, 2×2×2 k-mesh for the exact exchange in that response): 14 min on 32 vCPUs (Intel Xeon).", "Together these used 7.4 vCPU-hours."]}}